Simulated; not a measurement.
{"step": "N2O* → N2* + O*", "covered_by": "CO*, 10 in the cell, or 9.8 a nm²", "face": "Ru(0001)", "about": "Part of a network of reactions for the thermal atomic layer deposition of Ru on itself. The slab was cut from the crystal at rev-vdW-DF2's lattice (a = 2.711, c = 4.276 Å), and is 6.4 Å thick, with its lowest 50% of atoms held. In rev-vdW-DF2's tests of this slab with Cl, CO and an adatom, a finer k-mesh than the energies' moved an energy of adsorption by up to 0.01 eV (0.5%), a wider cell (where the site was the same) by 0.01 eV (0.6%), and more held layers by 0.07 eV (3.3%), where the percentages are of those energies' mean size.", "method": "Plane-wave PAW DFT in our DFT code. rev-vdW-DF2 made the structures and vibrations, from starts that learned potentials proposed, and r²SCAN+rVV10, optB88-vdW and RPBE are single points on those structures. optB88-vdW is close kin to rev-vdW-DF2, so their agreement shows little. RPBE has no dispersion, so it binds large fragments too weakly, to the slab and to each other. A star marks what is adsorbed. Energies are electronic, with no zero-point energy unless they say so. PET-MAD ran with D3 dispersion. The slab is Ru64, with its lowest 32 atoms held, in a cell of 1.02 nm² by 22.5 Å, with a dipole correction. Its k-mesh is 2×2 shifted for structures and 3×3 shifted for energies, which are extrapolated from a Gaussian smearing of 0.2 eV. Each energy had a search for lower electronic states. rev-vdW-DF2's also tested for a magnet, and the other methods have spin only where it found one. In a bond or a structure the slab's atoms are marked (s) and the layer's (l), and z is from the slab's highest atom under the layer alone. Atoms count as bonded within 1.22 times the sum of their covalent radii plus 0.1 Å, and hollows of different stacking aren't told apart. Wavenumbers are with the slab held still, so by the reduced mass the stretch of a bond to one of its atoms is too low, by up to about half where that atom is much the lighter. The layer is held still too, so the stretch of a heavy atom's bond to one of its light atoms can be several times too low. The layer's copies are spectators, and whatever the equation names is added to them. Every structure has that same count, which stay whole on the slab but are arranged anew, and its energy is taken against the layer alone, as its own search arranged it, which needn't be the lowest way. What is added can squeeze the spectators into the rest of a small cell, which can cost more than on a wide face at this coverage. Only a metal atom that is added, bare or in a complex, may bond to spectators, and not if one of its ligands is their like. Any other bond to one counts as another species, and so as another step. Whether such a layer would form, or last at a process's temperature, isn't tested here. Each reactant and product is at its lowest found, in a cell of its own with the whole layer. But N2O* was sought by landing the free molecule, so a lower form may lie behind a barrier. A path may pass through such a form, and the values still count from the given one.", "the_layer_alone_in_rev-vdW-DF2": {"copies_by_their_bonds": {"C to 3 Ru": 7, "C to 1 Ru": 3}}, "search": "The learned potential PET-MAD began 18 scans and 40 guesses with the bonds half made, tried tops in 112 further arrangements of the spectators, and refined the lowest. DFT tried 3 of its lowest paths, and a lower one may exist. Moves between sites, of the spectators too, are taken to be faster than the step.", "known_errors": ["Against 15 barriers of small molecules on Ru, Rh, Ir and NiAl, derived from measurements (three are those of functionals that match molecular beams, one of them RPBE), the mean absolute error was 0.41 eV (46% of the mean size) in rev-vdW-DF2, 0.50 (55%) in r²SCAN+rVV10, 0.35 (39%) in optB88-vdW and 0.16 (18%) in RPBE. On average rev-vdW-DF2 put the 7 from the gas 0.56 eV (77%) too low, the 5 splittings on the surface 0.29 eV (31%) too low and the 3 recombinations 0.28 eV (22%) too high. In rev-vdW-DF2, 29 differences between them of over 0.2 eV (0.87 on average) were 58% off, and 86% had the right sign. So rev-vdW-DF2 missed our pass mark (0.2 eV and 25%, with differences under 50% off and 85% right in sign). RPBE met it. Trends between faces are barely tested. No measured case had a halogen, a precursor or a large ligand, or was on Mo or a silicide.", "That check is of clean faces. Among spectators only two values were checked, water's binding among O on Ru and CO's barrier to burning among O on Rh (with 0.44 of a layer, against the measured 0.5), and the mean absolute error was 0.18 eV (20% of the mean size) in rev-vdW-DF2, 0.33 (37%) in r²SCAN+rVV10, 0.18 (21%) in optB88-vdW and 0.27 (30%) in RPBE. These are too few for a pass.", "A lower arrangement may exist. A fragment that is no step's reactant has seldom had such a start.", "Of 161 random states and tops on covered faces, a search twice as long from another seed found one lower by over 0.1 eV for 29 (18%), by 1.12 eV at most, and only a higher one for 25. It found one for 1 of the 2 that had none.", "In 14 random cases with no spin in the narrower cells, VASP's r²SCAN+rVV10 gave the saddles' heights over their two ends within 0.008 eV of this program's on average (1.0% of their mean size), and 0.04 eV at worst."], "outcome": "The top is a saddle that was converged on DFT's forces, with a negative curvature along its mode. DFT relaxations from its two sides gave the structures before and after it. Those could stop at 0.05 eV/Å, so either may be a shelf and no true minimum.", "top_above_the_reactants_eV": {"covered": {"rev-vdW-DF2": 0.49, "r²SCAN+rVV10": 0.54, "optB88-vdW": 0.47, "RPBE": 0.99, "range": "0.52 eV, 84% of their mean size (0.07 eV without RPBE)"}, "clean": {"rev-vdW-DF2": 0.04, "r²SCAN+rVV10": 0.02, "optB88-vdW": 0.04, "RPBE": 0.08}}, "top_above_the_free_molecule_eV": {"covered": {"rev-vdW-DF2": -0.33, "r²SCAN+rVV10": -0.39, "optB88-vdW": -0.38, "RPBE": 1.1, "range": "1.49 eV, 271% of their mean size (0.06 eV without RPBE)", "signs": "differ, but only by RPBE's"}, "clean": {"rev-vdW-DF2": -1.21, "r²SCAN+rVV10": -1.44, "optB88-vdW": -1.17, "RPBE": -0.12}}, "top_above_the_products_eV": {"covered": {"rev-vdW-DF2": 3.2, "r²SCAN+rVV10": 3.43, "optB88-vdW": 3.29, "RPBE": 3.27, "range": "0.23 eV, 7% of their mean size (0.23 eV without RPBE)"}, "clean": {"rev-vdW-DF2": 2.87, "r²SCAN+rVV10": 3.02, "optB88-vdW": 2.99, "RPBE": 3.12}}, "reaction_energy_eV": {"covered": {"rev-vdW-DF2": -2.71, "r²SCAN+rVV10": -2.89, "optB88-vdW": -2.81, "RPBE": -2.28, "range": "0.61 eV, 23% of their mean size (0.18 eV without RPBE)", "signs": "agree"}, "clean": {"rev-vdW-DF2": -2.83, "r²SCAN+rVV10": -2.99, "optB88-vdW": -2.95, "RPBE": -3.04}}, "rise_of_the_top_from_the_clean_face_eV": {"rev-vdW-DF2": 0.88, "r²SCAN+rVV10": 1.05, "optB88-vdW": 0.8, "RPBE": 1.22, "range": "0.42 eV, 43% of their mean size (0.25 eV without RPBE)", "signs": "agree"}, "entrance": "PET-MAD pressed the molecule through the layer onto the slab and lifted it off in several ways, and DFT relaxed only the highest point of the lowest one or two, with the height of its centre held and springs that keep its bonds from stretching far, which can raise it. A point whose layer then moved by over 0.8 Å is passed over, so the easiest way in may be lower. It lay 3.5 Å from the slab, and at -0.25 eV against the free molecule in rev-vdW-DF2. So no clear barrier over the gas was seen, but the potential may hide one further in. The layer moved by up to 0.3 Å in that relaxation, so a point further in may lie higher.", "rates": {"about": "By transition-state theory, at kT/h over the highest in free energy of the top and the two sides, with no tunnelling, diffusion or count of equivalent paths. Where two fragments meet, a constant is per site, and is to be multiplied by both coverages. The adsorbate's atoms vibrate harmonically on a rigid slab, with imaginary modes and those under 50 cm⁻¹ raised to that, which understates the entropy of what is loosely bound. They leave out the layer's own vibrations and the entropy of its arrangements.", "°C": [200, 300, 400], "forward": {"rev-vdW-DF2_zero_point_change_to_the_top_eV": -0.11, "rev-vdW-DF2_prefactor_over_the_top_at_300_°C_per_s": "9.2e+11", "log10_rate_constant_per_s": {"rev-vdW-DF2": [7.8, 8.5, 9.1], "r²SCAN+rVV10": [7.3, 8.1, 8.7], "optB88-vdW": [8.0, 8.8, 9.3], "RPBE": [2.6, 4.2, 5.4], "range": [5.4, 4.6, 3.9], "range_without_RPBE": [0.7, 0.7, 0.6]}}, "backward": {"rev-vdW-DF2_zero_point_change_to_the_top_eV": -0.06, "rev-vdW-DF2_prefactor_over_the_top_at_300_°C_per_s": "5.9e+12", "log10_rate_constant_per_s": {"rev-vdW-DF2": [-20.7, -14.8, -10.7], "r²SCAN+rVV10": [-23.2, -16.9, -12.4], "optB88-vdW": [-21.6, -15.6, -11.3], "RPBE": [-21.4, -15.4, -11.2], "range": [2.5, 2.1, 1.7], "range_without_RPBE": [2.5, 2.1, 1.7]}}, "from_the_gas": {"about": "Of an ideal gas that is trapped at every collision, and then either leaves or takes this step, on 15 sites a nm². It assumes a free way to where the path begins, which may be a ready hole in the layer, so the real chance may be orders of magnitude lower.", "collisions_per_site_and_s_at_10_Pa": [12000.0, 11000.0, 10000.0], "log10_chance_per_collision_if_the_way_in_is_free": {"rev-vdW-DF2": [-0.2, -0.5, -0.7], "r²SCAN+rVV10": [0.0, -0.2, -0.4], "optB88-vdW": [-0.1, -0.2, -0.5], "RPBE": [-14.9, -12.8, -11.4], "range": [14.9, 12.6, 11.0], "range_without_RPBE": [0.2, 0.3, 0.3]}}}, "in_rev-vdW-DF2": {"apart": {"N2O*": "N to 1 Ru", "N2*": "N to 1 Ru", "O*": "O to 3 Ru"}, "along_the_path": {"before": {"eV_against_the_top_on_the_structures_mesh": -0.27, "parting_N2–O3_Å": 1.29, "bonded": "N to 2 Ru; O to 1 Ru"}, "top": {"eV_against_the_top_on_the_structures_mesh": 0.0, "parting_N2–O3_Å": 1.59, "bonded": "N to 2 Ru; O to 1 Ru"}, "after": {"eV_against_the_top_on_the_structures_mesh": -1.42, "parting_N2–O3_Å": 3.02, "bonded": "N to 1 Ru; O to 1 Ru"}}, "at_the_top": {"bonds_to_the_slab_Å": {"N1–Ru(s)": [2.11, 2.14], "O3–Ru(s)": [1.89]}, "own_bonds_Å": {"N1–N2": 1.21, "N2–O3": 1.59}, "bader_charge_e": -0.83, "bader_charges_e": {"N1": -0.45, "N2": 0.15, "O3": -0.54}, "work_function_eV": {"the_layer_alone": 6.91, "with_it": 7.05}, "wavenumbers_cm-1": "581i 123 172 212 278 334 499 591 1464", "to_the_nearest_spectators_Å": ["N2–O(l) 2.82", "N2–O(l) 2.83", "O3–C(l) 2.99"], "structure_Å": "N1 0.00 0.00 1.59; N2 0.04 0.82 2.47; O3 0.03 2.29 1.86; Ru(s) -1.32 0.15 -0.05; Ru(s) 1.36 0.15 -0.06; Ru(s) 0.02 2.49 -0.02; O(l) 2.84 0.97 2.62; O(l) -2.78 0.97 2.61; C(l) 2.48 3.97 1.53"}}, "notes": ["In RPBE the reactant lies above the free molecule at this structure, so barriers and rates from that state mean little there."], "doubts": ["Some of these results are doubtful; see the notes after them."], "notes_on_the_results": {"doubts": ["In rev-vdW-DF2 2 of 5 starts of N2O* on the clean face didn't stay as they were. The lowest of those became N2* + O*, 2.79 eV below the given state, which may be short-lived."]}, "run_times": ["a search for a fragment's layers with the learned potential PET-MAD (104 atoms): 2,716 s on 16 vCPUs (AMD EPYC).", "anneals by molecular dynamics, and relaxations with a learned potential, and not DFT (84 atoms): 67 s on one shared H100.", "relaxations with a learned potential, and not DFT (84 atoms): 2 s on one shared H100.", "rev-vdW-DF2 relaxation of a slab in our DFT code, 4 runs (84 atoms): 60 to 220 s each on 16 vCPUs (AMD EPYC, Intel Xeon).", "rev-vdW-DF2 single point on a slab in our DFT code, with a search for lower electronic states, 3 runs (84 to 87 atoms): 22 to 278 s each on 16 vCPUs (AMD EPYC).", "a search for a fragment's poses with the learned potential PET-MAD (67 atoms): 562 s on 16 vCPUs (AMD EPYC).", "a search for a step's saddles with the learned potential PET-MAD, 2 runs (67 to 87 atoms): 1,170 to 1,516 s each on 16 vCPUs (AMD EPYC).", "a search for a fragment's poses among spectators with the learned potential PET-MAD (87 atoms): 564 s on 16 vCPUs (AMD EPYC).", "rev-vdW-DF2 search for a saddle and its ends in our DFT code, with the learned potential PET-MAD choosing the steps (87 atoms): 1,196 s on 16 vCPUs (Intel Xeon).", "r²SCAN+rVV10 single point on a slab in our DFT code, with a search for lower electronic states, 2 runs (84 to 87 atoms): 137 to 196 s each on 16 vCPUs (AMD EPYC, Intel Xeon).", "optB88-vdW single point on a slab in our DFT code, with a search for lower electronic states, 2 runs (84 to 87 atoms): 42 to 120 s each on 16 vCPUs (AMD EPYC, Intel Xeon).", "RPBE single point on a slab in our DFT code, with a search for lower electronic states, 2 runs (84 to 87 atoms): 32 s each on 16 vCPUs (AMD EPYC).", "rev-vdW-DF2 force constants of an adsorbate by finite differences in our DFT code (87 atoms): 390 s on 16 vCPUs (Intel Xeon)."]}